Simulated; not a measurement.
{"film": "amorphous In₂O₃", "defect": "an oxygen vacancy", "method": "Plane-wave PAW DFT in VASP 6.6.1, with the potentials In_d, Ga_d_GW, Zn, O and H, at 450 eV, in a periodic amorphous cell of about 72 metal atoms, made self-consistent at the one k-point (¼, ¼, ¼). Each run begins with a rough one in PBEsol, which in a charged cell gives a BRMIX warning, as it starts from neutral atoms. Every run is a single point at a structure that r²SCAN relaxed in our DFT code, in a cell that a learned potential had quenched. A defect's structure is a minimum from a search about one site. It needn't be the lowest there, nor its charge the stable one. The cell has one defect for about 100 O, and a uniform background cancels any charge. Its O are matched to the perfect film's by the least movement, which also names any vacant site, and a distance from the defect is from the nearest of that site and its H. r²SCAN and LAK are meta-GGAs, and HSE06 is a screened hybrid. A shift is a core electron's binding energy, as XPS sees it, less its element's mean in the perfect cell. An initial-state shift has no hole, and is that of the depth of r²SCAN's 1s level, for the metals too. A shift with the hole comes from the cost in total energy of taking an electron from one atom's O 1s, In 3d, Ga 2p or Zn 2p shell and out of the cell, while the valence electrons relax, without spin, and the atoms and the other core electrons are held. That cost less the 1s level's depth is set against its mean over eight O, or two atoms of that metal, drawn at random from the perfect cell, and the difference is added to the initial-state shift. A defect's cell is aligned with the perfect one on the levels of the half of the atoms that lie furthest from the defect. The atoms described are any hydroxyl's O, the nearest metal to any H on metal and, where electrons are trapped, the nearby metal or pair of metals whose spheres gain most s electrons in r²SCAN. Beside an H, those must also match the metals that hold the electrons in our DFT code. If that leaves no O or no metal, the most changed one is added, which is that within 4 Å whose 1s level the defect moves most, up or down. In, Ga and Zn count as bonded to O within 2.65, 2.35 and 2.5 Å, and to H within 2.45, 2.2 and 2.25, and H to O within 1.3.", "film's_making": "The film is modelled by 7 cubic, periodic and stoichiometric cells of 180 atoms, with no surface and no hydrogen of their own. A learned potential cooled each from a melt, at 30 K/ps from 1,900 to 700 K, at no pressure. Most compositions were cooled more slowly, but those like this one then tend to crystallise. 5 more of this film's cells were dropped for beginning to crystallise. r²SCAN relaxed the cells to zero pressure, though a cube keeps a shear stress of about 1 GPa, and aged them: it put a vacancy (neutral, and +2) or a proton at each O, or a hydride beside each metal atom, relaxed, undid that and relaxed again, and kept any form that was over 0.04 eV lower with no O–O or metal–metal bond. A wider search can still find lower ones. A sputtered or ALD film isn't made so, and its structure may differ.", "known_errors": "An initial-state shift can have the wrong sign beside a defect: in our first 450 or so defects, r²SCAN's hole added 0.4 to 1.0 eV at a hydroxyl, and took 0.3 to 1.0 eV from a metal with trapped electrons, 0.2 ± 0.1 from a hydride's metal and 0.1 ± 0.2 from an O beside a vacancy. Beside a charged defect that was alone, with no free carriers, the shifts would be roughly 0.2 eV higher for each positive charge and lower for each negative one, which can be 100% of them, and that isn't added. The few drawn atoms leave the zero of the shifts with a hole unsure by about 0.04 eV, or 8% of a shift of 0.5 eV. In five defects' cells, a cutoff of 600 eV or four k-points moved r²SCAN's shifts by at most 0.01 eV, or 2% of their mean size. Between gases, such shifts were within about 5% of those of PySCF with all electrons, though each metal had only two or three gases. No larger cell was tried, and no second code has repeated a film.", "lab_check": "Against hydroxyls' measured O 1s shifts in eight crystalline hydroxides and oxyhydroxides, r²SCAN's were 14% (0.16 eV) off on average, mostly too small, which passes our bar of 25%. LAK's and HSE06's were 12% off. In amorphous InGaZnO₄, ZnGa₂O₄ and ZnAl₂O₄, seven separations of O 1s from a metal's line, less the same in that metal's own oxide, were 92% (0.23 eV) off in r²SCAN, which misses that bar, though the sources themselves scatter by 0.1 to 0.3 eV. The shifts of metal–metal bonds in GaSe and InSe had the right sign and were 33% too small, but are too few for a test. No shift at a vacancy or a hydride was checked.", "series": "XPS shifts: oxygen vacancies in amorphous In₂O₃", "cell": {"name": "cell 2, site 152", "atoms_with_no_defect": "In72 O108", "side_Å": 13.55, "film's_density_g/cm³": 6.77}, "charge": "+2", "metals_about_the_vacant_site_in_the_perfect_film": "In4", "atoms_within_4_Å_of_the_defect_or_described_below,_by_their_numbers_in_this_cell,_xyz_in_Å": "the vacant site: 0.00 0.00 0.00; O 112: -2.02 -0.35 0.56; In 3: 0.60 -2.08 0.37; In 18: -1.34 1.07 1.87; O 82: 0.63 1.60 1.98; O 113: 2.05 -1.55 -1.06; In 55: -1.45 -0.79 -2.33; In 42: 1.69 2.41 0.21; O 111: -0.83 -2.67 -1.55; O 151: -0.81 -2.57 1.74; O 125: 2.27 -1.57 1.64; O 169: 0.40 -0.33 -3.20; O 109: -0.28 3.25 -0.07; O 91: -2.18 1.12 -2.15; O 142: 1.99 1.93 -1.80; In 4: 2.41 -0.03 -2.65; In 61: 3.60 -0.64 0.27; O 115: 3.40 1.38 0.77; In 33: -3.71 0.25 -0.56; In 35: -2.75 -1.82 2.03; In 0: -1.96 3.13 -1.45", "atoms": [{"line": "O 1s of atom 112", "is": "the most changed O within 4 Å", "neighbours_(and_how_many_O_each_metal_has)": "In at 2.05 Å (4 O), In at 2.12 Å (6 O), In at 2.20 Å (5 O)", "from_the_defect_Å": 2.12, "in_the_perfect_film": "In at 2.02 Å (5 O), In at 2.03 Å (6 O), In at 2.06 Å (5 O)", "moved_from_there_Å": 0.65, "initial-state_shift_in_r²SCAN_eV": 0.7, "of_which_the_change_from_the_perfect_film_eV": 0.79, "shift_with_the_hole_eV": {"r²SCAN": 0.56, "LAK": 0.58, "HSE06": 0.59}}, {"line": "In 3d of atom 3", "is": "the most changed metal within 4 Å", "neighbours": "O at 2.02, 2.11, 2.16, 2.20 and 2.47 Å; nearest metal In at 3.12 Å", "from_the_defect_Å": 2.2, "in_the_perfect_film": "O at 2.08, 2.12, 2.17, 2.21, 2.22 and 2.51 Å; nearest metal In at 3.18 Å", "moved_from_there_Å": 0.18, "initial-state_shift_in_r²SCAN_eV": 0.96, "of_which_the_change_from_the_perfect_film_eV": 0.69, "shift_with_the_hole_eV": {"r²SCAN": 0.81, "LAK": 0.85, "HSE06": 0.9}}], "other_atoms_within_4_Å": {"columns": "the atom (and its neighbours), its distance from the defect in Å, its initial-state shift in r²SCAN, and the change in that from the perfect film, in eV", "rows": ["In 18 (4 O, was 5 O) 2.54 0.62 0.24", "O 82 (In3) 2.62 0.12 0.17", "O 113 (In4) 2.78 0.79 0.28", "In 55 (5 O) 2.85 0.28 0.12", "In 42 (5 O) 2.95 0.15 0.25", "O 111 (In4) 3.20 0.88 0.34", "O 151 (In3) 3.21 0.40 0.27", "O 125 (In3, was In4) 3.21 0.01 -0.12", "O 169 (In3) 3.24 -0.34 -0.06", "O 109 (In4) 3.26 0.23 -0.02", "O 91 (In4) 3.26 0.18 -0.01", "O 142 (In3) 3.30 -0.40 0.09", "In 4 (6 O) 3.58 0.03 0.02", "In 61 (5 O) 3.67 0.18 0.05", "O 115 (In3) 3.75 -0.06 -0.12", "In 33 (6 O) 3.77 -0.09 0.25", "In 35 (5 O) 3.87 0.22 0.21", "In 0 (6 O) 3.96 -0.03 -0.05"]}, "initial-state_shifts_in_r²SCAN_of_the_cell's_107_O": {"mean_change_from_the_perfect_film_of_the_11_within_4_Å_eV": 0.14, "greatest_eV": {"here": 1.21, "at_the_same_sites_in_the_perfect_film": 0.89}, "number_over_+0.8_eV": {"here": 4, "at_the_same_sites_in_the_perfect_film": 2}}, "rough_addition_to_the_shifts_beside_the_defect_if_it_were_alone,_with_no_background_or_free_carriers,_as_a_point_charge_in_the_film's_calculated_static_permittivity_eV": 0.31, "mean_seconds_for_one_hole_on_16_vCPUs,_with_the_last_two_starting_from_r²SCAN's_orbitals": {"the start in PBEsol": 267, "r²SCAN": 427, "LAK": 664, "HSE06": 2574}, "run_times": ["r²SCAN ground state, with core levels and field gradients, in VASP, 2 runs (179 to 180 atoms): 587 to 877 s each on 16 vCPUs (AMD EPYC, Intel Xeon).", "single points with a core hole in r²SCAN, then LAK, then HSE06, in VASP, 2 runs (179 atoms): 3,496 to 4,374 s each on 16 vCPUs (AMD EPYC).", "LAK ground state, with core levels and field gradients, in VASP (179 atoms): 656 s on 16 vCPUs (AMD EPYC).", "HSE06 ground state, with core levels and field gradients, in VASP (179 atoms): 2,720 s on 16 vCPUs (AMD EPYC)."]}